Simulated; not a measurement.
{"material": "amorphous SiO₂/largely crystalline HfO₂ with an oxide layer of Gd, at 10.9×10¹⁴ cations/cm²", "family": "thinner and thicker dipole layers between amorphous silica and largely crystalline hafnia", "design": {"dopant": "Gd", "codopant": null, "share": 50, "cations": 12}, "added_cations_1e14_per_cm2": {"Gd": 10.88}, "method": "Learned potentials made this structure. NEP89 quenched the two films, and PET-MAD relaxed them, and then, with every mass set to 25 u, melted the middle of the stack at 5000 K, held it at 3200 K for 4.5 ps, cooled it to 1400 K in 9 ps and then to 100 K, and relaxed it. r²SCAN in VASP at 420 eV (PAW, Γ point, dipole correction) then relaxed it for up to 12 steps, towards 0.12 eV/Å. Atoms tagged 0 stayed where the potentials put them, and those tagged 2 moved as one body. A threshold shift is the vacuum step of a blank, which is the same stack with a layer of HfO₂, less this stack's. The learned potential is poor for open 4f shells, so it melted Y in place of Gd, and only the DFT relaxation tells the two apart. There Gd is trivalent, with its 4f electrons held in the core, so their levels are left out of the gap. Our DFT code has no PAW file of Eu, Gd or Yb with 4f in the core, so VASP calculated these cells. The undoped ones are our DFT code's. The blank's layer has as many cations as this one. What HSE06 adds to the blank is taken from a blank with eight. No cell was tested for whether bonds still join the silica to the hafnia.", "check_against_measurements": "At this dose the method failed its check. With La, Al and Y, mean shifts from the blank were 0.37 V off, where predicting no shift gives 0.29, though the three came out in the measured order. From the stack with no layer, which wasn't the check's zero, they were 0.20 V off. The measured values were interpolated or scaled from other doses, and the other elements and quantities are unchecked at this one. Measured with Gd alone, in other stacks: about −0.35 V from a cap of unknown dose, though +0.11 V without the gate's silicon overlayer (Caraveo-Frescas et al., Applied Physics Letters, 2012).", "limits": "There is no silicon channel, gate metal or fixed charge, and the layer was put at the interface by hand. The potentials have no explicit long-range electrostatics. PET-MAD's energies favour large dipoles more than r²SCAN's do, so it probably exaggerates differences between layers. The slab's free faces can set its gap. The melt's height is fixed by an assumed volume for each oxide, which the added thickness mostly repeats.", "note": "This is one small glass. Its step scatters from glass to glass by 0.6 to 1.2 V, depending on the layer, so only the mean of many is a prediction. A state's shares are of its weight inside VASP's PAW spheres, and another division would give other shares.", "zero_of_the_shifts": "The blank only adds HfO₂ to HfO₂, which should shift nothing, yet its vacuum step lies 0.41 ± 0.05 V from that of the stack with no layer, for an unknown cause. So the zero of these shifts is unsure by about that much, and those from the blank were mostly more negative than the measured ones.", "threshold_shift_of_all_cells_V": {"mean": -0.701, "standard_error": 0.078, "cells": 128, "mean_from_the_stack_with_no_layer": -0.291}, "r2SCAN": {"vacuum_step_hafnia_less_silica_eV": 0.697, "slab_gap_eV": 3.96, "highest_filled_state_shares": {"Si": 0.0, "O": 0.88, "Hf": 0.12, "Gd": 0.0}, "lowest_empty_state_shares": {"Si": 0.0, "O": 0.15, "Hf": 0.82, "Gd": 0.03}, "threshold_shift_V": -1.436, "largest_force_left_eV_per_angstrom": 0.159, "dopants": {"Gd": {"effective_coordination_number": 5.88, "oxygen_bond_angstrom": 2.322, "share_of_its_oxygens_on_Si": 0.42, "share_of_its_oxygens_on_Hf": 0.48}}, "Si_O_Si_bridges": 40, "oxygens_on_one_Si": 16, "O_O_bonds": 0}, "structure_from_the_learned_potentials": {"cell_angstrom": [10.5, 10.5, 32.0], "elements": "Si O O Si Si Si Si O O Si Si O Si O O O O O O Si O O Si O O O O Si O Si O Si O O O O O O Si O O O Si O Si O Si Si O Si O Si Si O O Si O O O O O O O Si O Si O O O O O O O O O O Hf O O O O O O Hf Hf O Hf Hf Hf Hf O Hf O O Hf Hf Hf O O O O O O Hf Hf O O O O O O O Hf O O Hf O O O O O Hf O Hf O O O O O O O Hf O Hf O Hf Hf O O O Hf O Hf Hf Gd Gd O Gd O O O O Gd O O O O O Gd Gd Gd O O O Gd Gd O O O Gd Gd Gd O O", "tags": "111001111100101010001101100110101000101010111000011100101001101101110101111211211211111112111211211121221121112122111221211122121221121121112211111111111111111111111111111111", "positions_angstrom": [[2.056, 9.3, 17.443], [4.601, 5.154, 10.547], [3.79, 7.454, 11.572], [3.596, 3.694, 6.82], [5.059, 10.08, 8.64], [7.388, 3.841, 14.53], [4.821, 5.421, 14.472], [0.09, 9.979, 12.425], [5.528, 1.91, 16.96], [1.19, 7.145, 15.488], [6.963, 6.134, 8.408], [6.933, 4.547, 8.698], [9.382, 10.015, 11.331], [4.485, 0.013, 5.43], [6.267, 4.832, 13.924], [4.47, 0.942, 7.944], [1.983, 2.576, 13.391], [0.477, 1.61, 8.087], [4.698, 9.013, 7.492], [1.615, 8.083, 7.279], [2.319, 7.939, 16.502], [10.352, 5.865, 9.54], [4.222, 6.594, 6.773], [1.698, 5.617, 15.235], [10.409, 4.376, 11.663], [10.227, 4.294, 7.429], [6.672, 10.283, 8.807], [4.979, 8.595, 11.46], [2.51, 0.645, 11.605], [5.058, 1.201, 6.427], [9.945, 1.803, 15.434], [3.952, 9.093, 6.029], [9.986, 0.053, 9.908], [4.401, 7.62, 5.492], [2.312, 8.982, 6.07], [0.42, 6.954, 7.207], [2.051, 5.653, 11.133], [8.428, 6.353, 7.705], [4.379, 3.637, 9.948], [5.656, 6.439, 7.516], [10.376, 7.016, 16.452], [4.059, 3.789, 8.368], [2.994, 2.026, 12.214], [3.273, 3.026, 10.938], [7.223, 3.254, 9.632], [4.502, 2.638, 5.976], [7.608, 0.792, 7.908], [0.862, 3.185, 7.904], [8.03, 2.126, 8.779], [7.745, 7.424, 11.095], [1.049, 8.097, 14.206], [0.838, 4.886, 10.402], [9.959, 5.845, 7.946], [2.048, 3.235, 6.804], [8.956, 8.446, 10.992], [10.395, 0.1, 8.341], [7.01, 7.042, 9.709], [1.39, 3.783, 9.331], [3.802, 5.15, 6.172], [4.676, 9.407, 10.064], [4.605, 9.586, 12.645], [8.996, 0.065, 7.479], [4.462, 4.421, 15.771], [3.588, 5.812, 11.64], [0.916, 9.347, 8.08], [8.825, 4.594, 12.003], [5.747, 2.734, 10.109], [6.458, 8.082, 11.841], [6.688, 1.162, 6.592], [2.056, 2.696, 16.299], [2.917, 7.122, 7.688], [8.281, 6.093, 11.853], [4.019, 5.053, 21.393], [4.037, 2.467, 22.444], [3.618, 10.201, 22.481], [6.808, 0.333, 26.57], [6.336, 7.836, 18.426], [7.42, 1.243, 20.108], [8.738, 6.11, 24.93], [1.56, 3.539, 21.837], [0.424, 0.71, 19.791], [10.002, 4.069, 24.189], [4.883, 6.965, 14.861], [9.048, 0.093, 19.937], [0.567, 7.358, 20.101], [3.396, 8.284, 20.498], [1.996, 10.215, 20.785], [8.872, 5.099, 17.662], [0.186, 2.426, 23.106], [5.336, 5.91, 25.44], [1.917, 6.128, 19.235], [5.681, 2.262, 23.607], [3.944, 7.48, 23.266], [3.648, 9.501, 25.398], [4.689, 8.647, 21.95], [10.41, 6.016, 23.607], [7.675, 7.688, 24.224], [1.254, 0.771, 22.399], [7.851, 6.951, 17.54], [6.613, 8.384, 22.61], [6.72, 4.911, 26.414], [5.673, 6.983, 20.518], [0.44, 7.61, 24.694], [5.568, 9.952, 25.38], [6.048, 5.448, 21.941], [9.192, 7.609, 22.802], [7.482, 2.776, 24.48], [9.906, 5.815, 19.212], [0.32, 5.907, 21.562], [6.417, 6.031, 23.747], [2.06, 2.573, 24.315], [6.711, 9.214, 19.922], [2.812, 0.644, 24.142], [6.134, 7.98, 25.55], [0.916, 8.657, 21.664], [3.819, 6.39, 19.692], [9.23, 3.313, 18.961], [6.454, 0.365, 23.763], [4.694, 4.196, 24.417], [8.934, 9.872, 21.805], [3.582, 6.641, 25.942], [2.96, 4.097, 23.355], [6.528, 3.522, 21.944], [7.954, 7.992, 21.168], [8.617, 9.367, 24.841], [9.961, 0.901, 24.285], [1.503, 3.339, 19.081], [8.973, 2.497, 26.519], [4.602, 7.109, 17.991], [1.909, 5.736, 23.907], [4.528, 1.387, 24.966], [0.167, 4.179, 20.345], [2.678, 10.31, 14.568], [8.25, 1.025, 25.4], [7.836, 5.943, 21.232], [10.261, 9.436, 23.473], [8.374, 4.152, 25.615], [9.445, 2.987, 21.514], [9.307, 8.466, 19.573], [3.488, 0.811, 19.919], [2.532, 7.768, 24.698], [1.527, 9.7, 24.446], [7.526, 3.16, 20.199], [5.595, 3.821, 17.526], [0.54, 3.578, 14.652], [7.486, 0.815, 15.991], [4.41, 1.99, 13.054], [0.149, 10.391, 14.604], [6.239, 9.42, 17.265], [8.005, 3.616, 11.011], [7.498, 4.112, 16.154], [8.735, 9.676, 15.308], [2.153, 4.69, 17.253], [5.661, 0.132, 14.885], [3.839, 5.266, 13.136], [5.535, 2.731, 19.4], [3.48, 10.083, 17.372], [10.406, 4.18, 16.774], [0.227, 1.914, 17.608], [5.378, 0.553, 18.816], [4.488, 8.933, 15.602], [8.792, 0.389, 17.896], [0.766, 10.092, 16.821], [8.784, 4.198, 13.622], [3.442, 2.989, 20.313], [2.303, 9.32, 12.621], [1.524, 8.898, 18.945], [3.984, 4.561, 18.559], [7.135, 2.279, 14.278], [6.198, 0.74, 12.865], [9.239, 8.721, 17.13], [3.7, 1.668, 15.165], [8.089, 0.294, 11.879], [7.064, 4.598, 18.691]]}, "structure_after_r2SCAN": {"cell_angstrom": [10.5, 10.5, 32.0], "elements": "Si O O Si Si Si Si O O Si Si O Si O O O O O O Si O O Si O O O O Si O Si O Si O O O O O O Si O O O Si O Si O Si Si O Si O Si Si O O Si O O O O O O O Si O Si O O O O O O O O O O Hf O O O O O O Hf Hf O Hf Hf Hf Hf O Hf O O Hf Hf Hf O O O O O O Hf Hf O O O O O O O Hf O O Hf O O O O O Hf O Hf O O O O O O O Hf O Hf O Hf Hf O O O Hf O Hf Hf Gd Gd O Gd O O O O Gd O O O O O Gd Gd Gd O O O Gd Gd O O O Gd Gd Gd O O", "tags": "111001111100101010001101100110101000101010111000011100101001101101110101111211211211111112111211211121221121112122111221211122121221121121112211111111111111111111111111111111", "positions_angstrom": [[1.969, 9.581, 17.196], [4.623, 5.166, 10.514], [3.806, 7.48, 11.494], [3.596, 3.694, 6.82], [5.059, 10.08, 8.64], [7.298, 4.076, 14.373], [4.726, 5.582, 14.341], [0.052, 10.131, 12.291], [5.471, 2.173, 16.786], [1.036, 7.383, 15.324], [6.963, 6.134, 8.408], [6.933, 4.547, 8.698], [9.307, 10.123, 11.27], [4.485, 0.013, 5.43], [6.207, 5.109, 13.791], [4.47, 0.942, 7.944], [1.67, 2.494, 13.161], [0.477, 1.61, 8.087], [4.698, 9.013, 7.492], [1.615, 8.083, 7.279], [2.174, 8.166, 16.322], [10.332, 5.868, 9.533], [4.222, 6.594, 6.773], [1.588, 5.888, 14.991], [10.441, 4.48, 11.685], [10.227, 4.294, 7.429], [6.672, 10.283, 8.807], [4.97, 8.637, 11.476], [2.54, 0.637, 11.427], [5.058, 1.201, 6.427], [9.762, 2.138, 15.249], [3.952, 9.093, 6.029], [9.945, 0.116, 9.864], [4.401, 7.62, 5.492], [2.312, 8.982, 6.07], [0.42, 6.954, 7.207], [2.064, 5.74, 11.01], [8.428, 6.353, 7.705], [4.376, 3.643, 9.946], [5.656, 6.439, 7.516], [10.233, 7.212, 16.298], [4.059, 3.789, 8.368], [2.844, 2.031, 12.118], [3.218, 3.067, 10.881], [7.232, 3.258, 9.63], [4.502, 2.638, 5.976], [7.608, 0.792, 7.908], [0.862, 3.185, 7.904], [8.03, 2.126, 8.779], [7.715, 7.514, 11.029], [0.832, 8.322, 14.054], [0.85, 4.912, 10.375], [9.959, 5.845, 7.946], [2.048, 3.235, 6.804], [8.902, 8.554, 10.933], [10.395, 0.1, 8.341], [6.976, 7.121, 9.65], [1.39, 3.783, 9.331], [3.802, 5.15, 6.172], [4.682, 9.468, 10.085], [4.578, 9.602, 12.673], [8.996, 0.065, 7.479], [4.392, 4.633, 15.657], [3.583, 5.856, 11.556], [0.916, 9.347, 8.08], [8.834, 4.7, 11.923], [5.757, 2.747, 10.153], [6.445, 8.113, 11.828], [6.688, 1.162, 6.592], [1.968, 2.96, 16.067], [2.917, 7.122, 7.688], [8.295, 6.177, 11.71], [3.948, 5.375, 21.194], [3.966, 2.78, 22.212], [3.553, 10.513, 22.202], [6.752, 0.688, 26.285], [6.238, 8.048, 18.255], [7.436, 1.547, 19.903], [8.682, 6.464, 24.644], [1.498, 3.91, 21.582], [0.42, 1.046, 19.559], [9.946, 4.424, 23.903], [4.721, 7.136, 14.64], [9.077, 0.424, 19.704], [0.489, 7.685, 19.845], [3.302, 8.567, 20.271], [1.967, 10.512, 20.561], [8.83, 5.404, 17.446], [0.159, 2.778, 22.861], [5.28, 6.265, 25.154], [1.827, 6.417, 19.028], [5.621, 2.627, 23.349], [3.904, 7.834, 22.996], [3.593, 9.856, 25.112], [4.64, 8.982, 21.661], [10.352, 6.367, 23.349], [7.619, 8.043, 23.938], [1.24, 1.145, 22.121], [7.716, 7.179, 17.304], [6.54, 8.711, 22.351], [6.664, 5.266, 26.128], [5.55, 7.257, 20.255], [0.384, 7.965, 24.408], [5.512, 10.307, 25.094], [5.993, 5.789, 21.689], [9.133, 7.962, 22.546], [7.426, 3.131, 24.195], [9.832, 6.146, 18.974], [0.235, 6.258, 21.31], [6.376, 6.381, 23.476], [2.004, 2.928, 24.029], [6.53, 9.488, 19.751], [2.756, 0.999, 23.857], [6.078, 8.335, 25.264], [0.834, 8.998, 21.396], [3.72, 6.676, 19.492], [9.189, 3.647, 18.742], [6.398, 0.72, 23.477], [4.638, 4.551, 24.131], [8.877, 10.22, 21.563], [3.526, 6.996, 25.656], [2.909, 4.466, 23.079], [6.484, 3.876, 21.701], [7.915, 8.383, 20.942], [8.561, 9.722, 24.556], [9.905, 1.256, 24.0], [1.438, 3.676, 18.842], [8.917, 2.852, 26.234], [4.496, 7.407, 17.766], [1.853, 6.09, 23.622], [4.473, 1.742, 24.681], [0.121, 4.532, 20.104], [2.622, 10.431, 14.388], [8.194, 1.38, 25.115], [7.756, 6.349, 20.972], [10.201, 9.778, 23.231], [8.319, 4.507, 25.329], [9.399, 3.337, 21.271], [9.223, 8.81, 19.333], [3.448, 1.068, 19.654], [2.476, 8.123, 24.412], [1.471, 10.054, 24.16], [7.512, 3.461, 20.002], [5.566, 4.074, 17.392], [0.479, 3.86, 14.42], [7.499, 1.184, 15.771], [4.212, 2.116, 13.022], [0.16, 10.79, 14.391], [6.257, 9.618, 17.078], [8.07, 3.66, 10.958], [7.419, 4.282, 15.998], [8.678, 10.01, 15.029], [2.123, 5.007, 17.031], [5.646, 0.372, 14.73], [3.727, 5.288, 13.051], [5.524, 3.01, 19.208], [3.38, 10.395, 17.058], [10.346, 4.473, 16.554], [0.156, 2.242, 17.41], [5.418, 0.796, 18.651], [4.49, 9.12, 15.41], [8.737, 0.692, 17.702], [0.671, 10.374, 16.598], [8.724, 4.418, 13.542], [3.375, 3.259, 20.078], [2.219, 9.318, 12.507], [1.473, 9.203, 18.716], [3.959, 4.858, 18.39], [6.996, 2.554, 14.001], [6.072, 0.934, 12.684], [9.051, 8.994, 16.853], [3.669, 1.775, 15.17], [8.017, 0.437, 11.748], [7.024, 4.894, 18.51]]}, "run_times": ["melt and quench of 2 cells with the learned potential PET-MAD, 64 runs (174 atoms): 2,160 to 6,438 s each on 4 vCPUs (AMD EPYC, Intel Xeon).", "r²SCAN relaxation in VASP, 128 runs (174 atoms): 1,332 to 7,507 s each on 16 vCPUs (AMD EPYC, Intel Xeon).", "HSE06 single point in VASP, 4 runs (174 atoms): 1,498 to 1,744 s each on 16 vCPUs (AMD EPYC)."]}